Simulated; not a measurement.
{"step": "WO2Br2* → WOBr2* + O*", "face": "W(110)", "about": "Part of a network of reactions for the thermal atomic layer deposition of W on itself. The slab was cut from the crystal at rev-vdW-DF2's lattice (a = 3.172 Å), and is 6.7 Å thick, with its lowest 50% of atoms held. In rev-vdW-DF2's tests of this slab with Cl, CO and an adatom, a finer k-mesh than the energies' moved an energy of adsorption by up to 0.04 eV (2.1%), a wider cell (where the site was the same) by 0.010 eV (0.5%), and more held layers by 0.02 eV (0.8%), where the percentages are of those energies' mean size.", "method": "Plane-wave PAW DFT in our DFT code. rev-vdW-DF2 made the structures and vibrations, from starts that learned potentials proposed, and r²SCAN+rVV10, optB88-vdW and RPBE are single points on those structures. optB88-vdW is close kin to rev-vdW-DF2, so their agreement shows little, and RPBE has no dispersion, so it binds large fragments too weakly. A star marks what is adsorbed. Each fragment is alone in its cell on a clean face, where a film that grows is crowded and rough. Energies are electronic, with no zero-point energy unless they say so. The slab is W64, with its lowest 32 atoms held, in a cell of 1.14 nm² by 25 Å, with a dipole correction. Its k-mesh is 3×3 for structures and 3×3 for energies, which are extrapolated from a Gaussian smearing of 0.2 eV. Each energy had a search for lower electronic states. rev-vdW-DF2's also tested for a magnet, and the other methods have spin only where it found one. Wavenumbers are with the slab held still, so by the reduced mass the stretch of a bond to one of its atoms is too low, by up to about half where that atom is much the lighter. Reactants and products are each at their lowest found, and apart, from runs that aren't among those timed here. Free molecules and solids were relaxed in rev-vdW-DF2 too, in cells and meshes of their own, and each method has one cutoff for them and the slab. Atoms count as bonded within 1.22 times the sum of their covalent radii plus 0.1 Å, and hollows of different stacking aren't told apart.", "search": "The learned potential PET-MAD began 18 scans and 40 guesses with the bonds half made, and refined the lowest, which it also tried at 24 other places. Another learned potential climbed from 32 copies of the lowest tops. A second search began from a low pose of WO2Br2* that DFT had relaxed, and DFT also tried pulling that apart. DFT tried 2 of the lowest paths, and a lower one may exist. Moves between sites and conformers are taken to be faster than the step. One calculator jumped between all these structures, which is the likely cause of any warning on its trajectory's energy.", "known_errors": ["Against 15 barriers of small molecules on Ru, Rh, Ir and NiAl, derived from measurements (three are those of functionals that match molecular beams, one of them RPBE), the mean absolute error was 0.41 eV (46% of the mean size) in rev-vdW-DF2, 0.50 (55%) in r²SCAN+rVV10, 0.35 (39%) in optB88-vdW and 0.16 (18%) in RPBE. On average rev-vdW-DF2 put the 7 from the gas 0.56 eV (77%) too low, the 5 splittings on the surface 0.29 eV (31%) too low and the 3 recombinations 0.28 eV (22%) too high. In rev-vdW-DF2, 29 differences between them of over 0.2 eV (0.87 on average) were 58% off, and 86% had the right sign. So rev-vdW-DF2 missed our pass mark (0.2 eV and 25%, with differences under 50% off and 85% right in sign). RPBE met it. Trends between faces are barely tested. No measured case had a halogen, a precursor or a large ligand, or was on Mo or a silicide.", "In all 26 whole reactions that were checked against tabulated enthalpies (of metal halides, carbonyls and RuO₄), all four methods put the way from the gaseous precursor to the film too far uphill, by a mean 1.6 to 1.9 eV a molecule (47% to 57% of the mean size). Their spread doesn't show this error, and how it's shared among the steps is unknown.", "A random 162 steps were searched again on PET-MAD alone, about three times as hard and from another seed. In rev-vdW-DF2 its top was over 0.1 eV lower (about 14% of a typical barrier) in 24, and that much higher in 11. Only 10 of the lower ones were converged saddles that lead to the products, and those were at most 0.5 eV lower.", "As a test of the program alone, VASP made r²SCAN+rVV10 single points on the same structures for 1099 steps of smaller fragments without spin. Its barriers differed from our DFT code's by a mean 0.004 eV (0.6% of their mean size), and by at most 0.03."], "outcome": "On the lowest proposed path DFT found no saddle, and its start relaxed straight to the products. The top is no stationary point: DFT relaxed it with its reacting coordinates held where PET-MAD's path was highest, and with springs on any other bond within the adsorbate that was about to part.", "top_above_the_reactants_eV": {"rev-vdW-DF2": 0.52, "r²SCAN+rVV10": 0.51, "optB88-vdW": 0.5, "RPBE": 0.64, "range": "0.14 eV, 26% of their mean size (0.02 eV without RPBE)"}, "top_above_the_free_molecule_eV": {"rev-vdW-DF2": -4.25, "r²SCAN+rVV10": -4.83, "optB88-vdW": -4.17, "RPBE": -2.31, "range": "2.52 eV, 65% of their mean size (0.66 eV without RPBE)", "signs": "agree"}, "reaction_energy_eV": {"rev-vdW-DF2": -0.15, "r²SCAN+rVV10": -0.26, "optB88-vdW": -0.15, "RPBE": -0.02, "range": "0.24 eV, 166% of their mean size (0.11 eV without RPBE)", "signs": "too near zero to tell"}, "rates": {"about": "By transition-state theory, at kT/h over the highest in free energy of the top and the two sides, with no tunnelling, diffusion or count of equivalent paths. Where two fragments meet, a constant is per site, and is to be multiplied by both coverages. The adsorbate's atoms vibrate harmonically on a rigid slab, with imaginary modes and those under 50 cm⁻¹ raised to that, which understates the entropy of what is loosely bound.", "°C": [200, 300, 400], "forward": {"rev-vdW-DF2_zero_point_change_to_the_top_eV": -0.02, "rev-vdW-DF2_prefactor_over_the_top_at_300_°C_per_s": "2.8e+12", "log10_rate_constant_per_s": {"rev-vdW-DF2": [7.1, 8.0, 8.7], "r²SCAN+rVV10": [7.2, 8.2, 8.8], "optB88-vdW": [7.3, 8.2, 8.8], "RPBE": [5.8, 7.0, 7.8], "range": [1.5, 1.2, 1.0], "range_without_RPBE": [0.2, 0.2, 0.1]}}, "backward": {"rev-vdW-DF2_zero_point_change_to_the_top_eV": 0.0, "rev-vdW-DF2_prefactor_over_the_top_at_300_°C_per_s": "2.4e+12", "log10_rate_constant_per_s": {"rev-vdW-DF2": [5.3, 6.5, 7.4], "r²SCAN+rVV10": [4.3, 5.7, 6.7], "optB88-vdW": [5.5, 6.7, 7.5], "RPBE": [5.4, 6.6, 7.5], "range": [1.2, 1.0, 0.8], "range_without_RPBE": [1.2, 1.0, 0.8]}}, "from_the_gas": {"about": "Of an ideal gas that is trapped at every collision, and then either leaves or takes this step, on 15 sites a nm².", "collisions_per_site_and_s_at_10_Pa": [4200.0, 3800.0, 3500.0], "log10_chance_per_collision": {"rev-vdW-DF2": [0.0, 0.0, 0.0], "r²SCAN+rVV10": [0.0, 0.0, 0.0], "optB88-vdW": [0.0, 0.0, 0.0], "RPBE": [0.0, 0.0, 0.0], "range": [0.0, 0.0, 0.0], "range_without_RPBE": [0.0, 0.0, 0.0]}}}, "in_rev-vdW-DF2": {"apart": {"WO2Br2*": "W to 4 W; Br to 1 W; Br to 3 W; O to 1 W (×2)", "WOBr2*": "W to 4 W; Br to 1 W (×2); O to 3 W", "O*": "O to 3 W"}, "along_the_path": {"top": {"eV_against_the_top_on_the_structures_mesh": 0.0, "parting_W1–O4_Å": 2.59, "bonded": "W to 3 W; Br to 2 W; Br to 1 W; O to 3 W; O to 1 W"}, "after": {"eV_against_the_top_on_the_structures_mesh": -0.95, "parting_W1–O4_Å": 3.25, "bonded": "W to 3 W; Br to 1 W; Br to 3 W; O to 3 W; O to 1 W"}}, "at_the_top": {"bonds_to_the_slab_Å": {"W1–W(s)": [2.47, 2.67, 2.9], "Br2–W(s)": [2.82, 2.83], "Br3–W(s)": [2.77], "O4–W(s)": [2.07, 2.13, 2.15], "O5–W(s)": [1.99]}, "own_bonds_Å": {"W1–Br2": 2.72, "W1–Br3": 2.54, "W1–O5": 1.86}, "bader_charge_e": -2.05, "bader_charges_e": {"W1": 1.05, "Br2": -0.52, "Br3": -0.46, "O4": -1.12, "O5": -1.0}, "work_function_eV": {"clean": 5.02, "with_it": 4.71}, "d_band_centre_of_the_bonded_atoms_when_clean_eV": 0.0, "largest_move_of_a_slab_atom_Å": 0.26, "wavenumbers_cm-1": "35 44 60 71 94 99 150 171 196 226 298 360 445 476 654", "structure_Å": "W1 0.00 0.00 2.07; Br2 2.67 0.33 2.48; Br3 -0.54 2.39 2.74; O4 0.40 -2.43 1.29; O5 -1.66 -0.84 2.16; W(s) -2.10 -0.76 0.23; W(s) 0.75 -0.88 -0.11; W(s) -0.15 1.76 0.08; W(s) 3.52 -0.83 0.06; W(s) 2.57 1.77 0.05; W(s) -1.08 -3.38 0.04; W(s) 1.71 -3.43 0.04"}}, "notes": ["Another path has a saddle in rev-vdW-DF2, at +0.34 eV from this top.", "Past the top further bonds part, to give WOBr* + Br* + O*, so the path doesn't end at the equation's products, and any backward rate follows only from detailed balance.", "No barrier was sought between the gas and its adsorbed state."], "doubts": ["Some of these results are doubtful; see the notes after them."], "notes_on_the_results": {"doubts": ["WO2Br2* is 0.23 eV higher in rev-vdW-DF2 in the lowest pose found with no bond past the usual limit."]}, "run_times": ["a search for a fragment's poses with the learned potential PET-MAD (69 atoms): 439 s on 16 vCPUs (Intel Xeon).", "a search for a step's saddles with the learned potential PET-MAD, 2 runs (69 atoms): 1,260 to 1,282 s each on 16 vCPUs (AMD EPYC, Intel Xeon).", "rev-vdW-DF2 search for a saddle and its ends in our DFT code, with the learned potential PET-MAD choosing the steps, 4 runs (69 atoms): 722 to 3,819 s each on 16 vCPUs (AMD EPYC).", "rev-vdW-DF2 relaxation of a slab in our DFT code (64 atoms): 78 s on 16 vCPUs (Intel Xeon).", "rev-vdW-DF2 single point on a slab in our DFT code, with a search for lower electronic states, 3 runs (64 to 69 atoms): 122 to 884 s each on 16 vCPUs (AMD EPYC, Intel Xeon).", "r²SCAN+rVV10 single point on a slab in our DFT code, with a search for lower electronic states, 2 runs (64 to 69 atoms): 151 to 282 s each on 16 vCPUs (AMD EPYC, Intel Xeon).", "optB88-vdW single point on a slab in our DFT code, with a search for lower electronic states, 2 runs (64 to 69 atoms): 45 to 171 s each on 16 vCPUs (AMD EPYC, Intel Xeon).", "RPBE single point on a slab in our DFT code, with a search for lower electronic states, 2 runs (64 to 69 atoms): 29 to 51 s each on 16 vCPUs (AMD EPYC, Intel Xeon).", "searches for saddles and their ends with a learned potential, and not DFT (69 atoms): 23 s on one shared H100.", "rev-vdW-DF2 force constants of an adsorbate by finite differences in our DFT code (69 atoms): 1,028 s on 16 vCPUs (AMD EPYC)."]}